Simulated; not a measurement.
{"formula": "CrPSe3S", "space_group": "C2/m", "property": "Bader charges", "method": {"name": "r²SCAN+rVV10, with Bader's analysis of the density", "program": "our DFT code", "known_error": "In our tests on over 100 crystals, our DFT code's and VASP's mean charges of an element differed by 0.01 e in the median, and by about 0.3 e at most, in perchlorates, where our DFT code's match a calculation with all the electrons."}, "notes": ["Sites are numbered by element in the order of the structure's list, and are given only where an element's atoms differ by 0.05 e or more.", "A Bader charge is not an oxidation state: in a salt it's usually smaller, and in an alloy it also counts how the atoms share the space.", "Our own script averages the atoms' charges, and gives any maximum of the density on a bond between two like atoms of a non-metal or metalloid to those atoms.", "The remaining notes are on the crystal's structure and ground state.", "Without a U, the gap in r²SCAN+rVV10 of a compound with moments on an open d shell can be several times too narrow.", "r²SCAN+rVV10 can choose the wrong magnetic order, or give one to a crystal that really has none."], "structure": {"cell": {"a": 11.434, "b": 7.463, "c": 6.455, "beta": 90.91}, "sites": [["Cr", "4g", 0, 0.2415, 0], ["P", "4i", 0.2004, 0, 0.8383], ["Se", "4i", 0.3976, 0, 0.8061], ["Se", "8j", 0.1334, 0.2438, 0.6947], ["S", "4i", 0.1249, 0, 0.1314]], "relaxed_in": "r²SCAN+rVV10", "starting_structure": "a calculated one from the Open Quantum Materials Database"}, "values": {"mean_charges_e": {"Cr": 1.3, "P": 0.71, "Se": -0.44, "S": -0.69}, "charges_of_unlike_sites_e": {"Se1": -0.51, "Se2": -0.4}, "mean_basin_volumes_Å3": {"Cr": 10.5, "P": 13.8, "Se": 29.6, "S": 24.5}}, "ground_state": {"method": "r²SCAN+rVV10", "program": "our DFT code", "energy_above_hull_meV_per_atom": 12, "magnetic_order": "antiferromagnetic"}, "run_times": {"this_property": ["Our DFT code, r²SCAN+rVV10 single point with Bader charges (24 atoms, 80 k-points, spin-polarised): 56 s on 16 vCPUs (AMD EPYC)."]}}